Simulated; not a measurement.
{"formula": "Ba5SrAu5", "space_group": "C2/m", "property": "plasma frequency and Fermi velocity", "method": {"name": "r²SCAN", "program": "The DFT code and BoltzTraP2 26.3.1", "known_error": "In our tests on 28 metals, its plasma frequencies missed the measured ones by 13% in the median and were mostly too high, most of all in the magnets Fe and FeSn, at 1.7 and 2.6 times the measured."}, "notes": ["BoltzTraP2 interpolated the bands from 1020 irreducible k-points. The sums over the Fermi surface are at 300 K, without spin–orbit coupling. The plasma frequency is Drude's, unscreened. All electrons are taken to have one mean free path λ, which isn't calculated. Correlations that make electrons heavier are left out."], "structure": {"cell": {"a": 14.807, "b": 6.574, "c": 9.35, "beta": 108.52}, "sites": [["Ba", "2a", 0, 0, 0], ["Ba", "4i", 0.3261, 0, 0.1719], ["Ba", "4i", 0.3292, 0, 0.6566], ["Sr", "2c", 0, 0, 0.5], ["Au", "2d", 0, 0.5, 0.5], ["Au", "4i", 0.1592, 0, 0.334], ["Au", "4i", 0.1634, 0, 0.8278]], "relaxed_in": "r²SCAN", "starting_structure": "a calculated one from the Alexandria database"}, "values": {"plasma_frequency_eV": 2.66, "rms_fermi_velocity_1e5_m_per_s": 4.1, "resistivity_times_mean_free_path_1e-16_ohm_m2": 29.8, "lowest_plasma_frequency_eV": 1.92, "highest_plasma_frequency_eV": 3.28, "resistivity_times_mean_free_path_along_best_axis_1e-16_ohm_m2": 19.6, "resistivity_times_mean_free_path_along_worst_axis_1e-16_ohm_m2": 58.2}, "ground_state": {"method": "r²SCAN", "program": "dft", "energy_above_hull_meV_per_atom": 35, "magnetic_order": "none"}, "notes_on_the_results": {"notes": ["The plasma frequency is 3.28 eV along b, 2.60 at 8° from the normal to the ab plane and 1.92 at 8° from a, with a root mean square of 2.66. On their own k-mesh, these sums have 0.63 states per eV and atom at the Fermi level.", "The resistivity times λ is 19.6 × 10⁻¹⁶ Ω m² along b, 30.8 at 9° from c and 58.2 at 9° from the normal to the bc plane, with a harmonic mean of 29.8."]}, "run_times": {"this_property": ["r²SCAN single point with band energies, 7 runs (11 atoms, 120 k-points): from 21 s (bands at 58 k-points) to 76 s (bands at 1,020 k-points) on 16 vCPUs (AMD EPYC), summing to 5.3 min.", "BoltzTraP2, band interpolation and Boltzmann transport, 4 runs (11 atoms, 5 bands): from 2 s (58 irreducible k-points) to 7 s (1,020 irreducible k-points) on 4 vCPUs (AMD EPYC), summing to 14 s.", "Together these used 85 vCPU-minutes."]}}